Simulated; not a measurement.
{"series": "Guests put into the same voids of amorphous Ta₅₀C₂₅N₂₅, in which only the guest changes", "guest": "Rh", "host": "amorphous Ta₅₀C₂₅N₂₅", "what": "One extra Rh atom, put in turn into each cell's roomiest void and the roomiest that lies 4.5 Å or more from that, and the lowest way that was found out of the place in which it comes to rest. That can be the site of a host atom, which it has pushed away. These are single hops, often uphill or with neighbours moving too, and not a path across the film.", "method": "Plane-wave PAW DFT in our DFT code, in neutral cells at the host's own lattice, with a Gaussian smearing of 0.1 eV and no vibrational terms. r²SCAN relaxed the atoms to about 0.025 eV/Å, and ran climbing-image elastic bands to 0.06, at the one k-point (¼, ¼, ¼) and without the program's default test that a top has only one unstable direction. Its energies are single points with a search for lower electronic states, on a shifted 2×2×2 mesh, with a smooth cutoff centred on 510 eV, and are extrapolated to no smearing. PBEsol and RPBE have the same structures, scaled to the host's volume in that functional, with no relaxation or search of their own, so a very low barrier can come out negative. They start from r²SCAN's state, or for a foreign guest from V to Ni afresh, with a moment on it.", "search": "The learned potential PET-MAD-S 1.6 let the guest fall, up to six times, to any lower state that it found within 2 Å or behind a barrier under 0.3 eV. It then pulled it in up to 16 directions until it rested in a well 2 Å or more away, and relaxed up to six of those paths. r²SCAN ran up to four of the lowest. From r²SCAN's start, another learned potential then made bands to up to 32 points around the guest, and r²SCAN ran up to three of the lowest. Where r²SCAN met a lower start, both searches proposed again from there, for up to six rounds in all. r²SCAN's lowest band from the last start that moves the guest 1.8 Å or more is given, with any that ends in a well preferred. In 2 of the voids a like guest's result pointed to a much lower path or site, so its path, or its whole structure with this guest in its place, was tried too, with more rounds from any lower start. ", "definitions": "The solution energy is the cell's with the guest, less the host's and that of an atom of the guest's element. Where the host relaxed to a lower state once the guest was taken out, that state is the reference (host_settled_by_eV). The barrier is the path's top over its start, and the top over the element is the sum of those two. Any settling of the glass along the path counts in its top and end. An element's reference is its crystal, relaxed in each functional: face-centred cubic Rh. A rate is (kT/h) exp(−barrier/kT), with that prefactor assumed, for a guest that is already at the start. It ignores the hop back, and so is no rate of diffusion. Neighbours lie within 0.45 Å of the sum of the two covalent radii. Charges and volumes are Bader's, and are null where the program warned of unstable basins at or beside the guest, and for Be, whose charges proved erratic. Moments are Hirshfeld's, and in a host that is otherwise no magnet a small one on the cell alone may be an artefact. atoms_near lists those within 3.6 Å of the guest, by their x, y and z from it in Å. band is at the one k-point, and gives each image's distance of the guest from its start in Å, and its energy in eV. Of the other bands, an unfinished one was usually stopped as too high, so its top is no saddle, and one to no well ends under 0.05 eV below its top. band's_warnings are the program's own codes. estimated_change_at_a_relaxed_volume_eV comes from the pressures and the bulk modulus, and isn't included in any value.", "lab_check": "This missed its check. It rests on three loose measurements of Cu's activation energy, with a mark of 25% on average. The last probably includes the energy of solution, and our mean top over the element is 58% under it. We found no value that we could use for amorphous Ta–N, Ta–Si–N, Ti–Si–N, W–N or a carbide. In 32 scored cases in metallic glasses the same barrier was on average 53% off, and too low in all. So these single hops' barriers and rates shouldn't be taken for those of long-range diffusion. No solution energy was checked.", "known_errors": "Sites differ, so in nitrides and carbides a case's mean solution energy has a standard error of about 0.24 eV (34% of its typical size), and its mean barrier one of 0.23 eV (18%). In other hosts those are 0.16 eV (26%) and 0.18 eV (16%). A missed path leaves a barrier too high, and a missed site leaves a solution energy too high and usually its barrier too low. A settling of the glass that no run exposed counts as binding, and leaves a solution energy too low. The later rounds of the search lowered the first round's top by over 0.1 eV in 161 of 791 voids. In 5% of hops the motion across the top is chiefly the host's, so the barrier of the guest's own step may differ. In 15 cases, a search twice as hard from another seed moved 90 solution energies by a mean of 0.24 eV (31% of their mean size): 22 down and 14 up by over 0.1 eV, and at worst by 2.0. It moved 88 barriers by a mean of 0.29 eV (22% of their mean size): 22 down and 24 up by over 0.1 eV, and at worst by 2.5. It moved those 15 cases' mean barriers by a mean of 0.16 eV (12% of their mean size). Going from the one k-point to the mesh moved 1309 barriers of voids and vacancies by a mean of 0.05 eV (5% of their mean size), and a 3×3×3 mesh then moved 16 voids' barriers by a mean of 0.02 eV (1% of their mean size). VASP's r²SCAN, on the same structures, differed from 23 barriers by a mean of 0.005 eV (0.5% of their mean size). The test of a top's order left 13 voids' barriers unchanged, 12 of them in metallic glasses. Three more, in trial cells of nitrides, gave no comparison, as the repeat found a lower start. No larger cell was tried.", "the_host": {"cells": "3 periodic cells with no surface, chosen from four or five for a low energy and no strong Bragg peak, though so small a cell can be partly ordered or demixed. Learned potentials quenched them from the melt (NEP89, under 1 GPa, at about 800 K/ps; PET-MAD-S 1.6 at about 400 K/ps), with springs to keep hot anions from pairing. The learned PET-MAD-S 1.6 annealed each briefly and kept whichever of 370 or more local disturbances, swaps of unlike atoms among them, lowered it, and r²SCAN relaxed it to about zero stress. Such a glass can still settle further, and a deposited film can be more porous, less pure or crystalline.", "atoms_in_a_cell": {"C": 28, "N": 28, "Ta": 56}, "in_r²SCAN_without_spin": {"density_g_cm3": 13.26, "one_cell's_rough_bulk_modulus_GPa": 240, "states_at_the_Fermi_level_per_eV_and_atom": 0.29, "mean_Bader_charges_e": {"C": -1.75, "N": -1.7, "Ta": 1.73}}}, "over_the_voids": {"solution_energy_eV": {"count": 6, "mean": {"PBEsol": -0.29, "RPBE": -0.02}, "r²SCAN's_range": [-0.73], "r²SCAN's_standard_error": 0.19, "methods'_agreement_beyond_0.05_eV": {"on_each_member's_sign": {"agree": 4, "disagree": 2}, "on_each_pair's_order": {"agree": 14, "disagree": 0, "too_close_to_tell": 1}}}, "barrier_eV": {"count": 6, "mean": {"r²SCAN": 1.57, "PBEsol": 1.54, "RPBE": 1.43}, "r²SCAN's_range": [0.66, 2.2], "r²SCAN's_standard_error": 0.24, "methods'_agreement_beyond_0.05_eV": {"on_each_member's_sign": {"agree": 6, "disagree": 0}, "on_each_pair's_order": {"agree": 12, "disagree": 3}}}, "top_over_the_element_eV": {"count": 6, "mean": {"r²SCAN": 1.49, "PBEsol": 1.25, "RPBE": 1.41}, "r²SCAN's_range": [0.71], "r²SCAN's_standard_error": 0.26, "methods'_agreement_beyond_0.05_eV": {"on_each_member's_sign": {"agree": 6, "disagree": 0}, "on_each_pair's_order": {"agree": 14, "disagree": 0, "too_close_to_tell": 1}}}}, "voids": [{"cell": 1, "solution_energy_eV": {"r²SCAN": 0.21, "PBEsol": -0.11, "RPBE": 0.27}, "barrier_eV": {"r²SCAN": 0.66, "PBEsol": 0.68, "RPBE": 0.54}, "top_over_the_element_eV": {"r²SCAN": 0.86, "PBEsol": 0.57, "RPBE": 0.81}, "end_over_start_eV": {"r²SCAN": 0.4, "PBEsol": 0.47, "RPBE": 0.38}, "log10_of_the_hop's_rate_per_s": {"100 °C": {"r²SCAN": 4.0, "PBEsol": 3.8, "RPBE": 5.6, "spread": 1.8}, "400 °C": {"r²SCAN": 8.2, "PBEsol": 8.1, "RPBE": 9.1, "spread": 1.0}}, "in_r²SCAN": {"start's_distance_from_the_void_Å": 0.1, "at_the_start": {"neighbours": {"C": {"count": 1, "shortest_Å": 2.04, "mean_Å": 2.04}, "N": {"count": 2, "shortest_Å": 2.32, "mean_Å": 2.39}, "Ta": {"count": 8, "shortest_Å": 2.65, "mean_Å": 2.82}}, "charge_e": -0.44, "volume_Å³": 16.3, "moment_μB": 0.0}, "host_atoms_displaced_over_1_Å_at_the_start": {}, "rise_in_the_cell's_pressure_on_insertion_GPa": 0.77, "estimated_change_at_a_relaxed_volume_eV": {"solution_energy": -0.01, "barrier": -0.02}, "at_the_top": {"neighbours": {"C": {"count": 3, "shortest_Å": 2.1, "mean_Å": 2.23}, "Ta": {"count": 8, "shortest_Å": 2.48, "mean_Å": 2.89}}, "charge_e": -0.42, "volume_Å³": 16.4, "moment_μB": 0.0}, "moving_most_across_the_top": "the guest", "at_the_end": {"neighbours": {"C": {"count": 2, "shortest_Å": 1.99, "mean_Å": 2.0}, "N": {"count": 1, "shortest_Å": 2.32, "mean_Å": 2.32}, "Ta": {"count": 7, "shortest_Å": 2.54, "mean_Å": 2.86}}, "charge_e": -0.47, "volume_Å³": 16.8, "moment_μB": 0.0}, "jump_Å": 2.11, "neighbours_left_behind": 6, "other_atoms_that_moved_over_1_Å": ["Ta 1.0"], "band": [[0.0, 0.0], [0.4, 0.14], [1.1, 0.6], [1.6, 0.72], [1.7, 0.54], [1.8, 0.29], [1.9, 0.33], [2.1, 0.29], [2.1, 0.35]], "band's_warnings": ["neb_end_point"], "other_bands'_tops_eV": ["1.61 (unfinished)", "2.81 (unfinished)", "3.49 (unfinished)", "4.89 (unfinished)"], "moved_with_spin": false, "rise_in_the_cell's_pressure_from_start_to_top_GPa": 0.52}}, {"cell": 1, "doubts": ["Some of these results are doubtful; see the notes after them."], "solution_energy_eV": {"r²SCAN": -0.45, "PBEsol": -0.57, "RPBE": -0.35}, "barrier_eV": {"r²SCAN": 1.16, "RPBE": 1.04}, "top_over_the_element_eV": {"r²SCAN": 0.71, "PBEsol": 0.06, "RPBE": 0.68}, "end_over_start_eV": {"r²SCAN": 1.05, "PBEsol": 0.75, "RPBE": 0.94}, "log10_of_the_hop's_rate_per_s": {"100 °C": {"r²SCAN": -2.8, "PBEsol": 4.5, "RPBE": -1.1, "spread": 7.3}, "400 °C": {"r²SCAN": 4.5, "PBEsol": 8.5, "RPBE": 5.4, "spread": 4.0}}, "host_settled_by_eV": {"r²SCAN": 1.11}, "in_r²SCAN": {"start's_distance_from_the_void_Å": 1.5, "at_the_start": {"neighbours": {"C": {"count": 2, "shortest_Å": 2.32}, "Ta": {"count": 9, "mean_Å": 2.95}}, "charge_e": -0.84, "volume_Å³": 18.7, "moment_μB": 0.0}, "host_atoms_displaced_over_1_Å_at_the_start": {"C": 1, "N": 2, "Ta": 2}, "rise_in_the_cell's_pressure_on_insertion_GPa": 0.9, "estimated_change_at_a_relaxed_volume_eV": {"solution_energy": 0.01, "barrier": -0.01}, "at_the_top": {"neighbours": {"C": {"count": 1, "shortest_Å": 2.29, "mean_Å": 2.29}, "N": {"count": 2, "shortest_Å": 2.08, "mean_Å": 2.16}, "Ta": {"count": 9, "shortest_Å": 2.62, "mean_Å": 2.99}}, "charge_e": -0.2, "volume_Å³": 16.6, "moment_μB": 0.0}, "moving_most_across_the_top": "the guest", "at_the_end": {"neighbours": {"N": {"count": 2, "shortest_Å": 1.97, "mean_Å": 2.03}, "Ta": {"count": 7, "shortest_Å": 2.52, "mean_Å": 2.84}}, "charge_e": -0.44, "volume_Å³": 17.4, "moment_μB": 0.0}, "jump_Å": 2.93, "neighbours_left_behind": 8, "other_atoms_that_moved_over_1_Å": ["N 1.4", "N 1.3", "C 1.2", "Ta 1.2"], "band": [[0.0, 0.0], [0.1, 0.25], [0.2, 0.37], [0.3, 0.34], [0.4, 0.35], [0.5, 0.28], [1.1, 0.41], [1.9, 0.95], [2.3, 1.26], [2.8, 1.11], [2.9, 1.05]], "other_bands'_tops_eV": ["1.33", "2.66 (unfinished)", "4.63 (unfinished)", "4.63 (unfinished)"], "moved_with_spin": false, "rise_in_the_cell's_pressure_from_start_to_top_GPa": -0.88}, "notes_on_the_results": {"doubts": ["The host settled by 1.1 eV around this guest, so its cell is no longer quite the one that other guests met."]}}, {"cell": 2, "solution_energy_eV": {"r²SCAN": -0.09, "PBEsol": -0.38}, "barrier_eV": {"r²SCAN": 2.2, "PBEsol": 2.48, "RPBE": 2.07}, "top_over_the_element_eV": {"r²SCAN": 2.11, "PBEsol": 2.11, "RPBE": 2.0}, "end_over_start_eV": {"r²SCAN": 1.75, "PBEsol": 1.97, "RPBE": 1.65}, "log10_of_the_hop's_rate_per_s": {"100 °C": {"r²SCAN": -16.8, "PBEsol": -20.6, "RPBE": -15.1, "spread": 5.5}, "400 °C": {"r²SCAN": -3.3, "PBEsol": -5.4, "RPBE": -2.4, "spread": 3.0}}, "in_r²SCAN": {"start's_distance_from_the_void_Å": 0.1, "at_the_start": {"neighbours": {"C": {"count": 2, "shortest_Å": 2.11, "mean_Å": 2.11}, "N": {"count": 1, "shortest_Å": 2.15, "mean_Å": 2.15}, "Ta": {"count": 9, "shortest_Å": 2.6, "mean_Å": 2.87}}, "charge_e": -0.44, "volume_Å³": 15.1, "moment_μB": 0.0}, "host_atoms_displaced_over_1_Å_at_the_start": {}, "rise_in_the_cell's_pressure_on_insertion_GPa": 1.55, "estimated_change_at_a_relaxed_volume_eV": {"solution_energy": 0.01, "barrier": -0.09}, "at_the_top": {"neighbours": {"C": {"count": 2, "shortest_Å": 2.08, "mean_Å": 2.12}, "N": {"count": 1, "shortest_Å": 2.49, "mean_Å": 2.49}, "Ta": {"count": 6, "shortest_Å": 2.53, "mean_Å": 2.63}}, "charge_e": -0.71, "volume_Å³": 16.6, "moment_μB": 0.0}, "moving_most_across_the_top": "C, 2.1 Å from the guest", "at_the_end": {"neighbours": {"C": {"count": 3, "shortest_Å": 2.16, "mean_Å": 2.26}, "Ta": {"count": 7, "shortest_Å": 2.52, "mean_Å": 2.86}}, "charge_e": -0.43, "volume_Å³": 17.3, "moment_μB": 0.0}, "jump_Å": 3.33, "neighbours_left_behind": 8, "other_atoms_that_moved_over_1_Å": ["C 1.9", "C 1.8", "Ta 1.5"], "band": [[0.0, 0.0], [0.2, 0.6], [1.1, 1.58], [1.8], [1.9, 1.72], [1.0, 0.89], [1.0, 0.84], [2.0, 1.16], [2.2, 1.29], [2.7, 2.06], [3.3, 2.0]], "band's_warnings": ["neb_end_point"], "other_bands'_tops_eV": ["2.98 (unfinished)", "2.99 (unfinished)", "3.01 (unfinished)", "3.40 (unfinished)", "4.84 (unfinished)"], "moved_with_spin": false, "rise_in_the_cell's_pressure_from_start_to_top_GPa": 1.85}}, {"cell": 2, "solution_energy_eV": {"PBEsol": -0.11, "RPBE": 0.05}, "barrier_eV": {"PBEsol": 2.08, "RPBE": 1.71}, "top_over_the_element_eV": {"PBEsol": 1.97, "RPBE": 1.76}, "end_over_start_eV": {"PBEsol": 1.61, "RPBE": 1.5}, "log10_of_the_hop's_rate_per_s": {"100 °C": {"r²SCAN": -13.6, "PBEsol": -15.2, "RPBE": -10.2, "spread": 5.0}, "400 °C": {"r²SCAN": -1.5, "PBEsol": -2.4, "RPBE": 0.4, "spread": 2.8}}, "in_r²SCAN": {"start's_distance_from_the_void_Å": 0.2, "at_the_start": {"neighbours": {"C": {"count": 1, "shortest_Å": 2.39, "mean_Å": 2.39}, "N": {"count": 1, "shortest_Å": 2.22, "mean_Å": 2.22}, "Ta": {"count": 9, "shortest_Å": 2.53, "mean_Å": 2.91}}, "charge_e": -0.74, "volume_Å³": 16.8, "moment_μB": 0.0}, "host_atoms_displaced_over_1_Å_at_the_start": {}, "rise_in_the_cell's_pressure_on_insertion_GPa": 1.5, "estimated_change_at_a_relaxed_volume_eV": {"solution_energy": 0.02, "barrier": -0.07}, "at_the_top": {"neighbours": {"C": {"count": 1, "shortest_Å": 2.07, "mean_Å": 2.07}, "N": {"count": 1, "shortest_Å": 2.14, "mean_Å": 2.14}, "Ta": {"count": 7, "shortest_Å": 2.48, "mean_Å": 2.92}}, "charge_e": -0.51, "volume_Å³": 17.8, "moment_μB": 0.0}, "moving_most_across_the_top": "the guest", "at_the_end": {"neighbours": {"C": {"count": 2, "shortest_Å": 2.18, "mean_Å": 2.18}, "N": {"count": 1, "shortest_Å": 2.39, "mean_Å": 2.39}, "Ta": {"count": 8, "shortest_Å": 2.51, "mean_Å": 2.93}}, "charge_e": -0.37, "volume_Å³": 16.5, "moment_μB": 0.0}, "jump_Å": 2.58, "neighbours_left_behind": 6, "other_atoms_that_moved_over_1_Å": ["C 1.5", "Ta 1.2", "C 1.1"], "band": [[0.0, 0.0], [0.1, 0.32], [0.1, 1.44], [0.2, 1.42], [0.2, 1.26], [0.2, 1.19], [0.9, 1.75], [1.5, 1.97], [1.9, 2.06], [2.2, 1.94], [2.6, 1.8]], "other_bands'_tops_eV": ["2.29 (unfinished)", "3.61 (unfinished)", "4.16 (unfinished)"], "moved_with_spin": false, "rise_in_the_cell's_pressure_from_start_to_top_GPa": 1.65}}, {"cell": 3, "doubts": ["Some of these results are doubtful; see the notes after them."], "solution_energy_eV": {"r²SCAN": -0.73, "PBEsol": -0.92, "RPBE": -0.64}, "end_over_start_eV": {"r²SCAN": 1.48, "PBEsol": 1.18, "RPBE": 1.43}, "log10_of_the_hop's_rate_per_s": {"100 °C": {"r²SCAN": -13.0, "PBEsol": -9.1, "RPBE": -11.7, "spread": 3.9}, "400 °C": {"r²SCAN": -1.2, "PBEsol": 1.0, "RPBE": -0.5, "spread": 2.2}}, "host_settled_by_eV": {"r²SCAN": 0.38}, "in_r²SCAN": {"start's_distance_from_the_void_Å": 0.3, "at_the_start": {"neighbours": {"C": {"count": 3, "shortest_Å": 2.11, "mean_Å": 2.3}, "N": {"count": 1, "shortest_Å": 2.31, "mean_Å": 2.31}, "Ta": {"count": 10, "shortest_Å": 2.67, "mean_Å": 2.95}}, "charge_e": -0.38, "volume_Å³": 15.5, "moment_μB": 0.0}, "host_atoms_displaced_over_1_Å_at_the_start": {"N": 1}, "rise_in_the_cell's_pressure_on_insertion_GPa": 1.22, "estimated_change_at_a_relaxed_volume_eV": {"solution_energy": -0.02, "barrier": 0.02}, "at_the_top": {"neighbours": {"C": {"count": 1, "shortest_Å": 2.21, "mean_Å": 2.21}, "N": {"count": 2, "shortest_Å": 2.35}, "Ta": {"count": 8, "shortest_Å": 2.53, "mean_Å": 2.93}}, "charge_e": -0.41, "volume_Å³": 17.8, "moment_μB": 0.0}, "moving_most_across_the_top": "Ta, 2.9 Å from the guest", "at_the_end": {"neighbours": {"C": {"count": 1, "shortest_Å": 2.15, "mean_Å": 2.15}, "N": {"count": 2, "shortest_Å": 2.09, "mean_Å": 2.17}, "Ta": {"count": 8, "shortest_Å": 2.64, "mean_Å": 3.02}}, "charge_e": -0.34, "volume_Å³": 18.2, "moment_μB": 0.0}, "jump_Å": 2.54, "neighbours_left_behind": 9, "other_atoms_that_moved_over_1_Å": ["Ta 2.4"], "band": [[0.0, 0.0], [0.1, 0.49], [0.1, 0.72], [0.5, 0.9], [1.0, 1.14], [1.5, 1.41], [1.7, 1.7], [1.8, 1.84], [2.0, 1.99], [2.5, 1.56]], "other_bands'_tops_eV": ["2.10", "2.69", "2.76", "2.80", "2.11 (unfinished)", "2.68 (unfinished)", "2.74 (unfinished)", "2.85 (unfinished)"], "moved_with_spin": false, "rise_in_the_cell's_pressure_from_start_to_top_GPa": -0.7}, "notes_on_the_results": {"doubts": ["The host settled by 0.4 eV around this guest, so its cell is no longer quite the one that other guests met."]}}, {"cell": 3, "solution_energy_eV": {"PBEsol": 0.33, "RPBE": 0.65}, "end_over_start_eV": {"PBEsol": 1.39, "RPBE": 1.26}, "log10_of_the_hop's_rate_per_s": {"100 °C": {"r²SCAN": -7.6, "PBEsol": -10.7, "RPBE": -5.9, "spread": 4.8}, "400 °C": {"r²SCAN": 1.8, "PBEsol": 0.1, "RPBE": 2.7, "spread": 2.6}}, "host_settled_by_eV": {"r²SCAN": 0.02}, "in_r²SCAN": {"start's_distance_from_the_void_Å": 0.2, "at_the_start": {"neighbours": {"C": {"count": 1, "shortest_Å": 2.12, "mean_Å": 2.12}, "N": {"count": 2, "shortest_Å": 2.08, "mean_Å": 2.27}, "Ta": {"count": 9, "shortest_Å": 2.49, "mean_Å": 2.88}}, "charge_e": -0.35, "volume_Å³": 14.5, "moment_μB": 0.0}, "host_atoms_displaced_over_1_Å_at_the_start": {"N": 1}, "rise_in_the_cell's_pressure_on_insertion_GPa": 1.3, "estimated_change_at_a_relaxed_volume_eV": {"solution_energy": -0.02, "barrier": -0.12}, "at_the_top": {"neighbours": {"N": {"count": 2, "shortest_Å": 2.06, "mean_Å": 2.07}, "Ta": {"count": 8, "shortest_Å": 2.52, "mean_Å": 2.94}}, "charge_e": -0.38, "volume_Å³": 17.6, "moment_μB": 0.0}, "moving_most_across_the_top": "the guest", "at_the_end": {"neighbours": {"C": {"count": 1, "shortest_Å": 2.28, "mean_Å": 2.28}, "N": {"count": 3, "shortest_Å": 2.15, "mean_Å": 2.24}, "Ta": {"count": 8, "shortest_Å": 2.5, "mean_Å": 2.88}}, "charge_e": -0.2, "volume_Å³": 15.3, "moment_μB": 0.0}, "jump_Å": 3.11, "neighbours_left_behind": 8, "other_atoms_that_moved_over_1_Å": ["N 1.3"], "band": [[0.0, 0.0], [0.2, 0.23], [0.3, 0.17], [0.4, 0.04], [0.7, 0.47], [1.3, 0.68], [1.6, 0.8], [1.9, 1.19], [2.5, 1.54], [2.9, 1.25], [3.1, 1.21]], "other_bands'_tops_eV": ["1.55", "1.65 (unfinished)", "1.71 (unfinished)", "1.90 (unfinished)", "2.00 (unfinished)"], "moved_with_spin": false, "rise_in_the_cell's_pressure_from_start_to_top_GPa": 1.71}}], "run_times": ["a search for paths on the learned potential PET-MAD-S 1.6 (113 atoms): 4,831 s on 16 vCPUs (Intel Xeon).", "r²SCAN relaxations and elastic bands in our DFT code, for a guest in a void, 14 runs (113 atoms): 50 to 129 s each on one H200.", "searches for saddles and their ends with a learned potential, and not DFT, 8 runs (113 atoms): 33 to 180 s each on one shared H100.", "searches for lower electronic states, and single points in r²SCAN, PBEsol and RPBE, in our DFT code, 8 runs (112 to 113 atoms): 37 to 137 s each on one H200.", "r²SCAN relaxations and elastic bands in our DFT code, for a guest in a void, 5 runs (113 atoms): 33 to 94 s each on one H100.", "a search for paths on the learned potential PET-MAD-S 1.6, 2 runs (113 atoms): 1,339 to 2,720 s each on 4 vCPUs (AMD EPYC).", "searches for lower electronic states, and single points in r²SCAN, PBEsol and RPBE, in our DFT code, 4 runs (112 to 113 atoms): 44 to 135 s each on one H100.", "r²SCAN relaxation of an element's crystal in our DFT code (1 atoms): 9 s on 8 vCPUs (AMD EPYC).", "PBEsol relaxation of an element's crystal in our DFT code (1 atoms): 7 s on 8 vCPUs (AMD EPYC).", "RPBE relaxation of an element's crystal in our DFT code (1 atoms): 9 s on 8 vCPUs (AMD EPYC)."]}